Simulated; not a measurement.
{"formula": "YRhTe", "space_group": "F-43m", "property": "orbital make-up of the electronic states", "method": {"name": "r²SCAN, with Löwdin's projections of the states", "program": "our DFT code", "known_error": "In our tests on 61 crystals, our DFT code and VASP agreed within 0.05 eV on a centre and 1 point on a share nine times in ten, but another choice of orbitals often changes a share by 10 to 60% of itself, and typically moves a centre by 0.1 eV, or by 0.3 for an early metal's d and 0.7 for a metal's p."}, "notes": ["Our DFT code projects the states on free atoms' orbitals, made orthogonal by Löwdin's method, and our own script averages over energy, so counts and shares are approximate.", "A shell's centre is the mean energy of the middle 80% of its filled states, over all its element's atoms, and its marks are the means around their 10% and 90% points. Its count includes its share of the bonds, so a formally empty shell has one too.", "Energies are from the valence-band top, and states are counted down to −12 eV, or −17 for Y 4d, Te 5s and Te 5p. A shell may have gaps between its marks, so its centre is a mean and needn't be a level. Weight in a distant band can pull a mark far out, and the centre too.", "The shares of the highest filled and the lowest empty state are means over any states that are degenerate with them. Those within 0.3 eV can differ, since a flatter band nearby can outweigh that state.", "The rest of the states lies in shells that aren't named, such as most elements' outer s, or in no orbital, as between the atoms. At the lowest empty state it is so large that the named shells are a poor description. Most metals' empty p shells aren't projected on, so their neighbours' counts and shares take in part of that weight.", "The d shell of Y is wide enough to take in part of the neighbours' states, so its weight in the filled states can be too high.", "These states are calculated without spin–orbit coupling, which would split Te 5p."], "caution": "The crystal's structure or ground state is in some doubt; see the notes after the results.", "values": {"filled_shells": {"Y 4d": {"electrons_per_atom": 2.1, "centre_eV": -2.78, "lower_mark_eV": null, "upper_mark_eV": -0.8}, "Rh 4d": {"electrons_per_atom": 8.5, "centre_eV": -2.32, "lower_mark_eV": -4.4, "upper_mark_eV": -1.2}, "Te 5s": {"electrons_per_atom": 1.6, "centre_eV": -12.52, "lower_mark_eV": -12.8, "upper_mark_eV": -10.6}, "Te 5p": {"electrons_per_atom": 4.3, "centre_eV": -4.41, "lower_mark_eV": -5.7, "upper_mark_eV": -1.3}}, "shares_within_0.3_eV_of_the_valence_band_top_percent": {"Y 4d": 50, "Rh 4d": 23, "Te 5p": 21, "Te 5s": 1, "the rest": 5}, "shares_within_0.3_eV_of_the_conduction_band_bottom_percent": {"Y 4d": 28, "Te 5s": 22, "Rh 4d": 10, "Te 5p": 2, "the rest": 37}, "shares_of_the_highest_filled_state_percent": {"Y 4d": 59, "Te 5p": 21, "Rh 4d": 16, "the rest": 5}, "shares_of_the_lowest_empty_state_percent": {"Te 5s": 41, "the rest": 59}}, "structure": {"cell": {"a": 6.501}, "sites": [["Y", "4a", 0, 0, 0], ["Rh", "4c", 0.25, 0.25, 0.25], ["Te", "4b", 0.5, 0.5, 0.5]], "relaxed_in": "r²SCAN", "starting_structure": "a calculated one from the Alexandria database"}, "ground_state": {"method": "r²SCAN", "program": "our DFT code", "energy_above_hull_meV_per_atom": 0, "magnetic_order": "none"}, "notes_on_the_results": {"notes": ["Part of Y 4d lies far down, among the s bands, which pull its lower mark down to −7.7 eV, so that isn't given as a value.", "The remaining notes are on the crystal's structure and ground state.", "Without spin–orbit coupling, a narrow gap in r²SCAN of a compound of Sb, Te, Hg or Tl can be too wide as well as too narrow."]}, "run_times": {"this_property": ["Our DFT code, r²SCAN single point with density of states (3 atoms, 8×8×8 k-mesh, 15×15×15 k-mesh for the density of states): 10 s on 4 vCPUs (AMD EPYC)."]}}